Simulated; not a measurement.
{"material": "amorphous SiO₂/largely crystalline HfO₂ with an oxide layer of 75% Th and 25% Mo", "family": "dipole layers between amorphous silica and largely crystalline hafnia", "design": {"dopant": "Mo", "codopant": "Th", "share": 75}, "added_cations_1e14_per_cm2": {"Mo": 1.81, "Th": 5.44}, "method": "Learned potentials made this structure. NEP89 quenched the two films, and PET-MAD relaxed them, and then, with every mass set to 25 u, melted the middle of the stack at 5000 K, held it at 3200 K for 4.5 ps, cooled it to 1400 K in 9 ps and then to 100 K, and relaxed it. r²SCAN at 500 eV (PAW, Γ point, dipole correction) then relaxed it for up to 12 steps, towards 0.12 eV/Å. Atoms tagged 0 stayed where the potentials put them, and those tagged 2 moved as one body. The undoped stacks' and crystalline oxides' values were calculated beforehand in the DFT code, with the same PAW files. A threshold shift is the vacuum step of a blank, which is the same stack with a layer of HfO₂, less this stack's.", "check_against_measurements": "This method missed its check: for six elements, differences between mean shifts were 0.32 V off, where 0.25 was allowed and predicting no change gives 0.44. That supports a large change's direction, and not its size. The other quantities are unchecked. No measured shift was compared for Mo. No measured shift was compared for Th.", "limits": "There is no silicon channel, gate metal or fixed charge, and the layer was put at the interface by hand. The potentials have no explicit long-range electrostatics. PET-MAD's energies favour large dipoles more than r²SCAN's do, so it probably exaggerates differences between layers. The slab's free faces can set its gap. The melt's height is fixed by an assumed volume for each oxide, which the added thickness mostly repeats.", "note": "This is one small glass. Its step scatters from glass to glass by 0.6 to 1.2 V, depending on the layer, so only the mean of many is a prediction. A state's shares are as the DFT code divides it among the atoms, and another division would give other shares.", "zero_of_the_shifts": "The blank only adds HfO₂ to HfO₂, which should shift nothing, yet its vacuum step lies 0.26 ± 0.05 V from that of the stack with no layer, for an unknown cause. So the zero of these shifts is unsure by about that much, and those from the blank were mostly more negative than the measured ones.", "threshold_shift_of_all_cells_V": {"mean": -0.302, "standard_error": 0.068, "cells": 125, "mean_from_the_stack_with_no_layer": -0.033}, "r2SCAN": {"vacuum_step_hafnia_less_silica_eV": -2.165, "slab_gap_eV": 2.637, "highest_filled_state_shares": {"O": 0.92, "Si": 0.0, "Hf": 0.03, "Th": 0.05, "Mo": 0.0}, "lowest_empty_state_shares": {"O": 0.37, "Si": 0.0, "Hf": 0.05, "Th": 0.01, "Mo": 0.57}, "threshold_shift_V": 0.703, "largest_force_left_eV_per_angstrom": 0.115, "dopants": {"Mo": {"effective_coordination_number": 4.21, "oxygen_bond_angstrom": 1.796, "share_of_its_oxygens_on_Si": 0.0, "share_of_its_oxygens_on_Hf": 0.56}, "Th": {"effective_coordination_number": 5.26, "oxygen_bond_angstrom": 2.321, "share_of_its_oxygens_on_Si": 0.3, "share_of_its_oxygens_on_Hf": 0.59}}, "Si_O_Si_bridges": 42, "oxygens_on_one_Si": 12, "O_O_bonds": 0}, "structure_from_the_learned_potentials": {"cell_angstrom": [10.5, 10.5, 30.0], "elements": "O Si O O O O O O O O O O O Si Si Si O O Si Si O O O O Si Si O Si Si O Si O Si O O O O Si O Si Si O O O Si O O O O O Si O O O O O O O Si O Si O Si O O Si Si Si Si O O O Hf O O Hf Hf O O O O O O O O O O O O Hf O O O Hf O Hf O O O O O O Hf O Hf O O Hf Hf Hf O O Hf O O O Hf Hf O O O O Hf O Hf Hf O Hf O Hf O Hf O O Hf Hf O O O Hf O O O Hf O O Th Th O O O O O O O O Mo Th Th O O O O Mo O O Th O O Th", "tags": "01100111000100001100110111110001100100111000001010010110000111100011001111121122222111212221111211212221112211212222112211212122112221122211121211111111111111111111111111", "positions_angstrom": [[9.02, 7.674, 6.076], [8.482, 7.315, 11.884], [0.92, 7.262, 10.716], [6.569, 7.898, 8.686], [5.704, 0.952, 7.728], [4.533, 8.954, 12.87], [7.893, 9.317, 14.74], [3.208, 0.519, 12.126], [7.184, 9.766, 6.138], [5.627, 4.313, 5.51], [6.888, 3.154, 7.395], [5.096, 4.056, 12.12], [9.786, 10.264, 6.036], [10.114, 6.482, 6.414], [3.222, 9.884, 6.356], [6.782, 3.162, 5.766], [1.223, 6.347, 13.212], [4.357, 4.855, 16.893], [4.653, 4.762, 6.776], [9.652, 3.538, 6.051], [5.796, 6.074, 10.434], [0.186, 2.193, 14.773], [3.261, 10.345, 7.908], [5.621, 2.725, 9.783], [10.131, 2.014, 13.228], [2.188, 7.81, 9.809], [2.342, 1.602, 9.971], [0.801, 7.599, 12.287], [9.175, 4.836, 8.673], [6.327, 1.685, 5.276], [5.993, 0.391, 6.204], [7.291, 9.868, 10.511], [2.226, 6.0, 14.452], [0.166, 2.249, 5.909], [3.303, 5.57, 6.351], [9.755, 8.07, 12.664], [5.41, 5.811, 7.742], [2.508, 6.942, 6.768], [3.1, 7.266, 14.951], [6.081, 2.967, 11.308], [7.774, 8.779, 9.426], [2.224, 7.022, 8.361], [3.272, 8.268, 6.276], [9.987, 6.098, 8.006], [8.67, 9.215, 6.567], [1.891, 0.118, 5.735], [8.608, 7.672, 10.324], [4.352, 3.371, 7.612], [6.012, 1.617, 12.128], [10.084, 5.055, 5.604], [0.534, 0.724, 6.438], [0.76, 1.376, 12.23], [1.067, 7.062, 6.057], [1.969, 9.444, 9.78], [9.763, 3.463, 12.646], [8.748, 9.251, 8.188], [8.274, 3.358, 5.195], [9.363, 3.619, 7.634], [5.638, 2.512, 8.201], [7.551, 3.576, 11.297], [3.088, 9.683, 13.027], [5.287, 3.511, 19.1], [2.212, 1.664, 11.586], [4.597, 10.316, 5.636], [0.81, 0.624, 8.068], [6.348, 6.304, 8.942], [3.788, 3.641, 13.038], [8.957, 4.294, 11.529], [2.168, 0.381, 8.958], [7.698, 5.417, 8.937], [7.045, 7.763, 12.493], [3.465, 7.414, 10.741], [0.189, 6.536, 17.05], [1.726, 8.865, 12.683], [8.096, 6.16, 20.395], [2.022, 0.794, 24.373], [5.589, 9.509, 20.482], [1.16, 10.118, 16.663], [3.771, 7.193, 24.804], [3.77, 10.0, 24.745], [7.269, 10.002, 24.753], [7.272, 1.943, 24.803], [3.771, 4.751, 24.75], [6.888, 0.826, 21.072], [3.503, 8.809, 21.086], [7.341, 8.667, 21.21], [9.011, 4.797, 22.797], [0.809, 5.871, 19.949], [9.02, 7.519, 22.989], [9.02, 0.797, 24.375], [5.52, 10.045, 22.791], [7.037, 3.636, 21.146], [3.362, 6.089, 20.421], [5.559, 2.274, 20.705], [5.505, 7.665, 19.656], [2.021, 6.045, 24.377], [1.823, 9.568, 19.161], [5.758, 0.424, 14.788], [9.01, 10.046, 22.791], [4.148, 9.826, 16.707], [7.269, 4.753, 24.758], [5.52, 4.797, 22.796], [5.522, 0.796, 24.376], [9.052, 10.384, 16.922], [2.015, 7.532, 19.888], [0.493, 0.857, 20.521], [3.771, 1.941, 24.803], [0.272, 3.382, 23.277], [2.136, 4.448, 20.627], [2.306, 0.072, 20.806], [2.019, 4.793, 22.794], [6.342, 5.538, 15.092], [3.773, 8.631, 23.274], [2.022, 2.266, 22.985], [5.521, 7.518, 22.991], [2.018, 10.042, 22.79], [0.837, 3.192, 16.427], [9.083, 7.936, 20.32], [0.269, 10.001, 24.742], [0.272, 7.193, 24.803], [8.853, 6.381, 16.033], [6.115, 10.292, 18.794], [0.272, 8.63, 23.273], [8.731, 2.218, 19.55], [7.271, 3.386, 23.28], [0.1, 0.132, 18.324], [7.272, 7.195, 24.805], [3.772, 3.382, 23.277], [0.366, 3.54, 21.141], [8.902, 0.86, 20.912], [0.273, 1.942, 24.802], [9.02, 6.047, 24.38], [5.523, 2.269, 22.991], [9.76, 7.555, 18.474], [2.566, 8.688, 16.346], [5.522, 6.046, 24.381], [9.021, 2.27, 22.989], [0.27, 4.751, 24.748], [9.06, 9.878, 19.599], [4.008, 1.067, 15.477], [4.137, 0.798, 20.484], [2.021, 7.516, 22.987], [8.985, 0.874, 13.324], [7.271, 8.636, 23.277], [3.403, 5.129, 13.616], [1.45, 5.15, 15.603], [9.981, 9.778, 14.967], [5.797, 5.728, 20.349], [3.86, 3.417, 21.238], [0.576, 7.885, 15.59], [2.609, 3.672, 18.78], [2.647, 3.159, 12.0], [8.713, 5.751, 12.155], [0.346, 1.988, 17.85], [10.289, 4.582, 17.558], [2.054, 7.303, 17.818], [4.085, 3.389, 17.67], [9.248, 4.302, 19.71], [6.685, 10.039, 16.753], [6.435, 7.778, 16.819], [7.074, 5.222, 18.017], [0.408, 8.327, 21.128], [4.004, 2.566, 14.153], [7.135, 6.175, 16.479], [2.76, 10.154, 14.553], [5.127, 2.004, 16.969], [4.918, 6.751, 12.227], [2.729, 2.497, 16.493], [9.752, 4.369, 10.122], [6.851, 10.231, 12.794]]}, "structure_after_r2SCAN": {"cell_angstrom": [10.5, 10.5, 30.0], "elements": "O Si O O O O O O O O O O O Si Si Si O O Si Si O O O O Si Si O Si Si O Si O Si O O O O Si O Si Si O O O Si O O O O O Si O O O O O O O Si O Si O Si O O Si Si Si Si O O O Hf O O Hf Hf O O O O O O O O O O O O Hf O O O Hf O Hf O O O O O O Hf O Hf O O Hf Hf Hf O O Hf O O O Hf Hf O O O O Hf O Hf Hf O Hf O Hf O Hf O O Hf Hf O O O Hf O O O Hf O O Th Th O O O O O O O O Mo Th Th O O O O Mo O O Th O O Th", "tags": "01100111000100001100110111110001100100111000001010010110000111100011001111121122222111212221111211212221112211212222112211212122112221122211121211111111111111111111111111", "positions_angstrom": [[9.02, 7.674, 6.076], [8.504, 7.296, 11.871], [0.919, 7.271, 10.685], [6.569, 7.898, 8.686], [5.704, 0.952, 7.728], [4.57, 8.972, 12.825], [8.003, 9.299, 14.677], [3.228, 0.516, 12.066], [7.184, 9.766, 6.138], [5.627, 4.313, 5.51], [6.888, 3.154, 7.395], [5.159, 4.049, 12.098], [9.786, 10.264, 6.036], [10.114, 6.482, 6.414], [3.222, 9.884, 6.356], [6.782, 3.162, 5.766], [1.305, 6.335, 13.146], [4.449, 4.872, 16.774], [4.653, 4.762, 6.776], [9.652, 3.538, 6.051], [5.785, 6.059, 10.421], [0.262, 2.152, 14.708], [3.261, 10.345, 7.908], [5.621, 2.727, 9.778], [10.174, 2.013, 13.173], [2.195, 7.82, 9.796], [2.367, 1.63, 9.928], [0.839, 7.594, 12.254], [9.175, 4.836, 8.673], [6.327, 1.685, 5.276], [5.993, 0.391, 6.204], [7.304, 9.855, 10.5], [2.307, 5.99, 14.386], [0.166, 2.249, 5.909], [3.303, 5.57, 6.351], [9.791, 8.046, 12.64], [5.41, 5.811, 7.742], [2.508, 6.942, 6.768], [3.199, 7.255, 14.857], [6.128, 2.961, 11.287], [7.782, 8.765, 9.417], [2.224, 7.022, 8.361], [3.272, 8.268, 6.276], [9.987, 6.098, 8.006], [8.67, 9.215, 6.567], [1.891, 0.118, 5.735], [8.619, 7.66, 10.314], [4.352, 3.371, 7.612], [6.056, 1.613, 12.106], [10.084, 5.055, 5.604], [0.534, 0.724, 6.438], [0.792, 1.383, 12.166], [1.067, 7.062, 6.057], [1.969, 9.454, 9.783], [9.792, 3.469, 12.636], [8.748, 9.251, 8.188], [8.274, 3.358, 5.195], [9.363, 3.619, 7.634], [5.638, 2.512, 8.201], [7.602, 3.554, 11.242], [3.123, 9.691, 12.974], [5.384, 3.545, 18.989], [2.248, 1.678, 11.539], [4.597, 10.316, 5.636], [0.81, 0.624, 8.068], [6.348, 6.304, 8.942], [3.86, 3.613, 13.0], [8.99, 4.29, 11.508], [2.168, 0.381, 8.958], [7.698, 5.417, 8.937], [7.074, 7.747, 12.488], [3.456, 7.434, 10.745], [0.282, 6.492, 16.929], [1.736, 8.88, 12.679], [8.18, 6.115, 20.29], [2.129, 0.746, 24.236], [5.687, 9.487, 20.348], [1.242, 10.089, 16.576], [3.878, 7.145, 24.668], [3.878, 9.952, 24.608], [7.376, 9.954, 24.616], [7.379, 1.896, 24.666], [3.878, 4.703, 24.613], [6.994, 0.79, 20.981], [3.598, 8.768, 20.958], [7.421, 8.612, 21.082], [9.118, 4.749, 22.66], [0.914, 5.834, 19.826], [9.127, 7.471, 22.852], [9.127, 0.749, 24.238], [5.626, 9.997, 22.654], [7.143, 3.594, 21.009], [3.472, 6.056, 20.323], [5.67, 2.232, 20.541], [5.596, 7.655, 19.484], [2.128, 5.997, 24.24], [1.92, 9.518, 19.034], [5.875, 0.408, 14.777], [9.117, 9.998, 22.654], [4.261, 9.775, 16.637], [7.376, 4.705, 24.622], [5.627, 4.749, 22.659], [5.629, 0.748, 24.24], [9.14, 10.359, 16.834], [2.123, 7.488, 19.765], [0.592, 0.802, 20.402], [3.878, 1.893, 24.666], [0.379, 3.334, 23.14], [2.24, 4.41, 20.495], [2.406, 0.024, 20.669], [2.126, 4.745, 22.658], [6.531, 5.273, 14.993], [3.88, 8.583, 23.137], [2.129, 2.218, 22.848], [5.628, 7.47, 22.855], [2.125, 9.994, 22.653], [0.935, 3.163, 16.334], [9.174, 7.899, 20.199], [0.376, 9.953, 24.606], [0.379, 7.145, 24.666], [8.982, 6.325, 15.865], [6.202, 10.34, 18.698], [0.379, 8.582, 23.136], [8.824, 2.17, 19.43], [7.378, 3.339, 23.143], [0.176, 0.114, 18.218], [7.38, 7.147, 24.668], [3.879, 3.334, 23.14], [0.471, 3.501, 21.011], [8.995, 0.827, 20.796], [0.38, 1.894, 24.665], [9.127, 5.999, 24.243], [5.63, 2.221, 22.854], [9.816, 7.479, 18.36], [2.664, 8.667, 16.275], [5.629, 5.998, 24.244], [9.128, 2.222, 22.852], [0.377, 4.703, 24.611], [9.149, 9.828, 19.502], [4.112, 1.049, 15.435], [4.231, 0.77, 20.38], [2.128, 7.468, 22.85], [9.034, 0.869, 13.256], [7.378, 8.588, 23.14], [3.471, 5.087, 13.598], [1.536, 5.137, 15.534], [10.1, 9.768, 14.876], [5.888, 5.721, 20.249], [3.972, 3.381, 21.105], [0.692, 7.859, 15.496], [2.696, 3.649, 18.663], [2.697, 3.16, 11.976], [8.734, 5.737, 12.147], [0.459, 1.966, 17.754], [10.374, 4.546, 17.449], [2.146, 7.253, 17.713], [4.182, 3.403, 17.557], [9.339, 4.271, 19.561], [6.786, 9.907, 16.655], [6.512, 7.624, 16.612], [7.292, 5.123, 17.894], [0.51, 8.278, 20.998], [4.098, 2.506, 14.079], [7.281, 6.037, 16.334], [2.827, 10.16, 14.508], [5.214, 2.009, 16.903], [4.932, 6.759, 12.213], [2.826, 2.494, 16.389], [9.79, 4.382, 10.108], [6.905, 10.229, 12.751]]}, "run_times": ["melt and quench of 2 cells with the learned potential PET-MAD, 64 runs (170 atoms): 2,316 to 6,025 s each on 4 vCPUs (AMD EPYC, Intel Xeon).", "r²SCAN relaxation, 127 runs (170 atoms): 137 to 1,621 s each on 16 vCPUs (AMD EPYC, Intel Xeon).", "HSE06 single point, 4 runs (170 atoms): 528 to 2,302 s each on 16 vCPUs (AMD EPYC, Intel Xeon)."]}